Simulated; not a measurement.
{"film": "amorphous In–Ga–Zn oxide (In:Ga:Zn = 3:1:2)", "defect": "an oxygen vacancy", "method": "Plane-wave PAW DFT in VASP 6.6.1, with the potentials In_d, Ga_d_GW, Zn, O and H, at 450 eV, in a periodic amorphous cell of about 72 metal atoms, made self-consistent at the one k-point (¼, ¼, ¼). Each run begins with a rough one in PBEsol, which in a charged cell gives a BRMIX warning, as it starts from neutral atoms. Every run is a single point at a structure that r²SCAN relaxed in our DFT code, in a cell that a learned potential had quenched. A defect's structure is a minimum from a search about one site. It needn't be the lowest there, nor its charge the stable one. The cell has one defect for about 100 O, and a uniform background cancels any charge. Its O are matched to the perfect film's by the least movement, which also names any vacant site, and a distance from the defect is from the nearest of that site and its H. r²SCAN and LAK are meta-GGAs, and HSE06 is a screened hybrid. A quadrupole coupling, as NMR sees it, is C_Q = eQV_zz/h, where V_zz is the largest principal value in size of the electric field gradient at the nucleus, with the atoms at rest and no spin. η is that tensor's asymmetry, from 0 to 1, and near 1 the sign of C_Q means little. Q is 2.85783 for ²H, −25.58 for ¹⁷O, 772 for ¹¹⁵In, 107 for ⁷¹Ga and 122 for ⁶⁷Zn, in mb (Pyykkö, Mol. Phys. 116, 1328, 2018), the last good to 8%. The cores are frozen, so their polarisation is left out. The atoms described are any H, any hydroxyl's O, the nearest metal to any H on metal and, where electrons are trapped, the nearby metal or pair of metals whose spheres gain most s electrons in r²SCAN. Beside an H, those must also match the metals that hold the electrons in our DFT code. If that leaves no O or no metal, the most changed one is added, which is that within 4 Å whose 1s level the defect moves most, up or down. In, Ga and Zn count as bonded to O within 2.65, 2.35 and 2.5 Å, and to H within 2.45, 2.2 and 2.25, and H to O within 1.3.", "film's_making": "The film is modelled by 7 cubic, periodic and stoichiometric cells of 168 atoms, with no surface and no hydrogen of their own. A learned potential cooled each from a melt, at 10 K/ps from 1,900 to 700 K, at no pressure. 1 more of this film's cells was dropped for beginning to crystallise. r²SCAN relaxed the cells to zero pressure, though a cube keeps a shear stress of about 1 GPa, and aged them: it put a vacancy (neutral, and +2) or a proton at each O, or a hydride beside each metal atom, relaxed, undid that and relaxed again, and kept any form that was over 0.04 eV lower with no O–O or metal–metal bond. A wider search can still find lower ones. A sputtered or ALD film isn't made so, and its structure may differ.", "known_errors": "Against PySCF's r²SCAN with all electrons in 11 small molecules, the gradients at In, Ga and Zn were on average 10 to 12% too small with the usual potentials, and 2 to 4% with semicore ones, which free the next s and p shells. With either they were about 4% too small at O, and 3% too large at H. In four cells of amorphous InGaZnO₄, semicore potentials raised In's by 10%, Ga's by 9% and Zn's by 4%. No value here is corrected for that. In five defects' cells with the usual potentials, a cutoff of 600 eV or four k-points moved an element's in r²SCAN by under 1% on average. No larger cell was tried, and no second code has repeated a film.", "lab_check": "Against seven measured couplings of Zn, Ga and O in crystalline oxides and hydroxides, r²SCAN's median miss was 20%, which misses our bar of 15%, LAK's 20% and HSE06's 18%. r²SCAN's were 20 to 26% too small at three Ga, 43% at the one Zn, and up to 17% too large at three O. With semicore potentials, which we tried afterwards, its median miss was 18%. We found none at In or H, or in a film.", "series": "Quadrupole couplings: oxygen vacancies in amorphous In–Ga–Zn oxide (In:Ga:Zn = 3:1:2)", "cell": {"name": "cell 4, site 73", "atoms_with_no_defect": "In36 Ga12 Zn24 O96", "side_Å": 12.93, "film's_density_g/cm³": 6.19}, "charge": "0", "metals_about_the_vacant_site_in_the_perfect_film": "In2GaZn", "atoms_within_4_Å_of_the_defect_or_described_below,_by_their_numbers_in_this_cell,_xyz_in_Å": "the vacant site: 0.00 0.00 0.00; In 24: 1.53 -0.11 0.02; In 3: -0.88 0.75 -1.24; Ga 45: -1.10 0.96 1.77; O 155: -2.38 0.88 0.43; O 96: -0.46 -0.62 2.48; O 131: 0.14 2.25 1.57; O 156: -2.03 -0.98 -1.76; Zn 49: -1.34 -2.49 -0.78; O 161: 0.38 -3.01 -0.26; O 153: 0.59 2.64 -1.56; O 137: 2.33 0.37 2.07; O 141: 2.81 -1.65 0.07; O 87: -0.29 0.73 -3.30; Ga 47: 0.32 3.40 0.11; O 76: 2.76 0.15 -2.02; O 148: -2.63 -2.36 0.77; Zn 57: -3.64 -0.82 -0.10; O 152: -2.24 2.30 -1.99; Zn 67: -1.02 -1.00 -3.55; In 33: 1.42 -1.00 3.52; In 31: -2.01 -1.99 2.80", "about_this_form": ["The perfect film here is a lower form of the cell, to which the search for this defect led.", "The film doesn't go back once this defect is undone, so its changes include a lasting rearrangement."], "nuclei": [{"nucleus": "¹⁷O of atom 87", "is": "the most changed O within 4 Å", "neighbours_(and_how_many_O_each_metal_has)": "Zn at 1.89 Å (4 O), In at 2.06 Å (5 O), In at 2.14 Å (5 O), In at 2.52 Å (6 O)", "from_the_defect_Å": 3.4, "in_the_perfect_film": "Zn at 1.90 Å (4 O), In at 2.03 Å (6 O), In at 2.05 Å (6 O)", "moved_from_there_Å": 0.53, "in_the_perfect_film_in_r²SCAN": {"C_Q_MHz": 4.35, "η": 0.68}, "C_Q_MHz": {"r²SCAN": -2.29, "LAK": 2.1, "HSE06": -2.44}, "η": {"r²SCAN": 0.96, "LAK": 0.98, "HSE06": 0.94}}, {"nucleus": "¹¹⁵In of atom 24", "is": "a metal with a share of the trapped electrons", "neighbours": "O at 2.00, 2.25 and 2.39 Å; nearest metal In at 2.85 Å", "from_the_defect_Å": 1.54, "in_the_perfect_film": "O at 2.05, 2.11, 2.13, 2.14 and 2.34 Å; nearest metal In at 3.17 Å", "moved_from_there_Å": 0.66, "s_electrons_gained_in_r²SCAN": 0.19, "in_the_perfect_film_in_r²SCAN": {"C_Q_MHz": 145, "η": 0.52}, "C_Q_MHz": {"r²SCAN": -562, "LAK": -571, "HSE06": -593}, "η": {"r²SCAN": 0.52, "LAK": 0.49, "HSE06": 0.51}}, {"nucleus": "¹¹⁵In of atom 3", "is": "a metal with a share of the trapped electrons", "neighbours": "O at 2.14, 2.15, 2.19, 2.25 and 2.41 Å; nearest metal In at 2.85 Å", "from_the_defect_Å": 1.7, "in_the_perfect_film": "O at 2.05, 2.09, 2.15, 2.22, 2.31 and 2.33 Å; nearest metal Zn at 2.96 Å", "moved_from_there_Å": 0.48, "s_electrons_gained_in_r²SCAN": 0.07, "in_the_perfect_film_in_r²SCAN": {"C_Q_MHz": 217, "η": 0.45}, "C_Q_MHz": {"r²SCAN": -117, "LAK": -134, "HSE06": -128}, "η": {"r²SCAN": 0.73, "LAK": 0.64, "HSE06": 0.71}}], "other_atoms_within_4_Å": {"columns": "the atom (and its neighbours), its distance from the defect in Å, C_Q in MHz in the perfect film in r²SCAN, the same here in r²SCAN, LAK and HSE06, and η here in r²SCAN", "rows": ["Ga 45 (4 O, was 5 O) 2.29 2.4 10.8 11.0 11.3 0.59", "O 155 (In2GaZn) 2.58 2.45 -2.33 -2.28 -2.37 0.41", "O 96 (In2Ga) 2.60 5.18 5.00 4.66 5.27 0.47", "O 131 (InGa2) 2.74 5.26 5.55 5.24 5.77 0.61", "O 156 (InZn3, was InZn4) 2.86 0.68 -1.38 -1.33 -1.42 0.43", "Zn 49 (4 O) 2.93 -24.1 -28.0 -28.4 -29.1 0.72", "O 161 (InGaZn) 3.04 6.58 4.91 4.73 5.03 0.24", "O 153 (In2Ga, was In3Ga) 3.12 -2.97 -3.83 -3.64 -4.01 0.16", "O 137 (In4) 3.14 1.19 1.92 1.85 1.97 0.33", "O 141 (In3) 3.26 3.63 4.24 3.81 4.55 0.56", "Ga 47 (5 O, was 4 O) 3.42 22.5 17.6 17.9 18.2 0.37", "O 76 (In3Zn) 3.42 2.68 -1.94 -1.69 -2.19 0.97", "O 148 (In2Zn2) 3.62 -2.71 2.64 2.48 2.80 0.60", "Zn 57 (5 O) 3.73 17.1 14.6 15.1 14.9 0.10", "O 152 (In3Zn) 3.78 1.74 -1.85 -1.71 -1.96 0.80", "Zn 67 (4 O) 3.82 21.3 -20.7 -21.0 -21.4 0.70", "In 33 (6 O) 3.92 269 246 244 259 0.14", "In 31 (5 O) 3.98 -178 -227 -227 -239 0.14"]}, "run_times": ["r²SCAN ground state, with core levels and field gradients, in VASP, 2 runs (167 to 168 atoms): 607 to 645 s each on 16 vCPUs (AMD EPYC, Intel Xeon).", "LAK ground state, with core levels and field gradients, in VASP (167 atoms): 1,193 s on 16 vCPUs (AMD EPYC).", "HSE06 ground state, with core levels and field gradients, in VASP (167 atoms): 3,478 s on 16 vCPUs (AMD EPYC)."]}